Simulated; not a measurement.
{"formula": "YNi4Au", "space_group": "F-43m", "property": "electric field gradients and quadrupole couplings", "method": {"name": "r²SCAN", "program": "our DFT code", "known_error": "In our tests on 74 crystals, none a known magnet or with a U, 83 quadrupole couplings lay typically 10% from the measured ones, but small ones can be far off, and in four salts with nearly degenerate d orbitals Fe's Mössbauer splittings were mostly 1.6 to 3 times too large."}, "notes": ["The gradients are for atoms at rest. Vzz is the tensor's principal value of largest size. A coupling is the size of eQVzz/h, for the isotope's tabulated quadrupole moment Q (Stone, IAEA, INDC(NDS)-0833, 2021).", "Spin–orbit coupling is left out, which can move the gradients at and beside Au. In our tests it moved some heavy elements' by next to nothing, and Bi's in Bi₂Se₃ by over half.", "The gradient at Ni is less sure than the known error says. In our repeats of gradients over 0.3 × 10²¹ V/m² that passed our other checks, our DFT code's and VASP's sizes differed by over a quarter at 17 of 48 sites of Ni and 12 of 44 of Ir, against 4% of all others.", "The gradients are those of the magnetic state, whose order, uneven filling of the orbitals or slight distortion can give a site a gradient or an asymmetry that the structure's symmetry forbids. Where it makes a site's atoms differ, the largest is given. An NQR line leaves out the hyperfine field of that order, which would split it."], "caution": "Some of these results are doubtful; see the notes after them.", "structure": {"cell": {"a": 6.924}, "sites": [["Y", "4a", 0, 0, 0], ["Ni", "16e", 0.624, 0.624, 0.624], ["Au", "4c", 0.25, 0.25, 0.25]], "relaxed_in": "r²SCAN", "starting_structure": "a calculated one, made by putting other elements into a structure from the Materials Project or the Crystallography Open Database and relaxing it with the learned potential PET-OMat"}, "values": {"sites": {"Y": {"Vzz_1e21_V_per_m2": 0.0}, "Ni": {"Vzz_1e21_V_per_m2": 0.31, "asymmetry": 0.0, "Vzz_axis": "along ⟨111⟩", "isotope": "61Ni", "quadrupole_coupling_size_MHz": 1.22, "highest_NQR_line_MHz": 0.611}, "Au": {"Vzz_1e21_V_per_m2": 0.0}}}, "ground_state": {"method": "r²SCAN", "program": "our DFT code", "energy_above_hull_meV_per_atom": 32, "magnetic_order": "ferromagnetic"}, "notes_on_the_results": {"notes": ["At Ni, a coarser mesh of k-points changes the gradient by 5%.", "Among the atoms of Ni, Vzz lies along 4 different directions.", "By Löwdin's projections, Ni's d orbitals hold 8.87 electrons, and dxy + dx²−y² − (dxz + dyz)/2 − dz² is +0.17, with z along the axis of Vzz. These counts move charge from anions to cations, so they compare only between sites with like neighbours, and to about 0.03 electron. A positive imbalance makes Vzz more positive, but uneven p orbitals, which aren't counted, often outweigh it.", "The remaining notes are on the crystal's structure and ground state.", "DFT often gives a metal weak moments that the real one lacks, so this one's may not be real."]}, "run_times": {"this_property": ["Our DFT code, r²SCAN single point with electric field gradients (6 atoms, 17×17×17 k-mesh, spin-polarised): 35 s on 16 vCPUs (AMD EPYC).", "Our DFT code, r²SCAN single point with electric field gradients (6 atoms, 13×13×13 k-mesh, spin-polarised): 59 s on 4 vCPUs (AMD EPYC).", "Our DFT code, r²SCAN single point (6 atoms, 10×10×10 k-mesh, spin-polarised): 75 s on 4 vCPUs (Intel Xeon).", "Together these used 18 vCPU-minutes."]}}